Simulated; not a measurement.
{"material": "amorphous Zn₇₆Ge₁₅Si₉ oxide", "family": "amorphous oxide semiconductors", "design": {"base": "Zn", "second": "Si", "second_percent": 9, "third": "Ge", "third_percent": 15, "fourth": null, "fourth_percent": 0}, "nominal_atomic_percent": {"Ge": 6.7, "O": 55.36, "Si": 4.02, "Zn": 33.93}, "method": "One cell of this glass, which learned potentials quenched from the melt and DFT then relaxed. One cell's values scatter about the glass's. Springs kept the hot anions from pairing. So fast a quench leaves more disorder than a real glass has, and the composition may really crystallise or unmix. VASP then calculated the cells in r²SCAN+rVV10 at one k-point, without spin. A cell counts as relaxed if no force is over 0.15 eV/Å. A learned potential proposes how the ions follow a strain or a field, and directions in which it slides are pinned. That can leave one cell's modulus a fifth too high. The moduli are Voigt's averages, an upper bound. Neighbours are counted within 1.32 times the cation's usual distance to its three nearest anions, and their means are over the cations. The mean bond length averages each kind of bond's median. The formation energy is from the elements' crystals and molecules, whose runs had their own cutoff and k-meshes, with no correction. The electrons' responses are plain r²SCAN's. ε∞ is from our DFT code, by perturbation theory on a 3×3×3 mesh, with the cells as VASP had relaxed them. The ions' part of κ is VASP's, with Born charges from a finite field at one k-point. The spectrum is VASP's, of independent electrons on a 3×3×3 mesh, with the empty bands raised by HSE06's shift. Tauc's line is fitted where α is 30,000 to 200,000 per cm, and no gap is given where it ends well below the cells' lowest transitions. The index is at 633 nm, from our DFT code's ε∞, with that spectrum's dispersion.", "check_against_measurements": {"summary": "Against measurements on dense films and bulk glasses of oxides and oxynitrides, this method's mean error, and its root-mean-square error in a change, were: density 1% low and 5% (45 cases); Young's modulus 18% low and 21% (29 cases); index 1% high and 3% (34 cases); dielectric constant κ 3% low and 37% (76 cases); Tauc gap 13% low and 23% (31 cases, and 1 with no value). Over amorphous materials of all sorts, they were 1% high and 2% for 50 bond lengths, and 1% high and 13% for 53 coordination numbers. No formation energy or thermal conductivity was compared. Those cases had ε∞ from VASP's finite field at one k-point, so the index and κ with our DFT code's ε∞ haven't been compared with measurements.", "properties": {"density": {"bar": "met", "least_change_taken_as_resolved": "12%"}, "Young's modulus": {"bar": "missed, with an error in a change of 21% (23% among films), against a bar of 11% and 64% for predicting no change", "least_change_taken_as_resolved": "26%"}, "refractive index": {"bar": "missed, with an error in a change of 4.1% among films, against a bar of 3.5% and 19% for predicting no change", "least_change_taken_as_resolved": "7%"}, "dielectric constant κ": {"bar": "missed, with an error in a change of 37% (45% among films), against a bar of 15% and 90% for predicting no change", "least_change_taken_as_resolved": "57%"}, "mean bond length": {"bar": "missed, with an error in a change of 2.7% among films, against a bar of 2% and 22% for predicting no change", "least_change_taken_as_resolved": "4%"}, "mean coordination number": {"bar": "missed, with an error in a change of 13% (15% among films), against a bar of 10% and 69% for predicting no change", "least_change_taken_as_resolved": "17%"}}}, "atoms_in_the_cell": {"Ge": 7, "O": 57, "Si": 4, "Zn": 35}, "density_g_per_cm3": 5.016, "youngs_modulus_gpa": 81.53, "mean_coordination": 4.13, "mean_bond_length_angstrom": 1.915, "formation_energy_ev_per_atom": -1.791, "static_dielectric_constant": 10.514, "refractive_index": 1.925, "bulk_modulus_gpa": 85.724, "shear_modulus_gpa": 30.388, "electronic_dielectric_constant": 3.577, "hse06_gap_between_levels_at_gamma_ev": 3.107, "failures": [], "structure_from_the_learned_potential": {"cubic_cell_side_angstrom": 10.838, "positions_angstrom": {"Ge": [[7.681, 9.347, 3.344], [5.023, 1.8, 1.88], [1.726, 5.663, 4.432], [1.64, 6.229, 7.64], [8.805, 10.09, 6.217], [5.114, 1.058, 5.006], [8.679, 4.107, 7.907]], "O": [[1.033, 0.359, 0.754], [8.589, 8.966, 7.523], [9.725, 3.041, 8.91], [9.296, 2.003, 4.119], [0.297, 7.409, 7.958], [1.002, 3.961, 4.902], [4.115, 5.728, 1.175], [6.009, 3.181, 1.494], [6.212, 8.714, 2.678], [8.771, 0.868, 6.883], [4.699, 1.511, 8.596], [3.328, 2.234, 1.957], [5.439, 7.704, 5.569], [2.352, 2.419, 9.507], [8.931, 2.706, 1.031], [10.446, 9.027, 10.788], [3.356, 3.429, 7.312], [8.618, 5.788, 8.371], [1.6, 10.014, 9.24], [0.204, 6.694, 5.032], [7.133, 5.612, 0.794], [3.336, 9.438, 2.756], [8.65, 7.87, 2.921], [1.128, 5.661, 2.711], [1.023, 3.781, 0.712], [1.462, 1.032, 3.83], [7.479, 9.879, 5.024], [2.476, 5.874, 6.142], [6.28, 1.865, 6.022], [4.567, 4.049, 9.49], [8.991, 3.809, 6.223], [6.195, 5.946, 3.753], [4.967, 8.479, 0.012], [0.875, 1.49, 6.59], [7.98, 6.717, 5.606], [0.665, 8.939, 2.895], [5.804, 5.187, 6.277], [10.061, 0.373, 9.591], [0.923, 4.703, 8.097], [3.32, 4.5, 4.07], [8.611, 10.407, 2.303], [5.157, 0.442, 0.781], [3.595, 1.862, 5.165], [2.926, 7.055, 3.868], [1.949, 7.104, 0.396], [2.198, 9.315, 5.915], [2.832, 7.193, 8.504], [7.62, 8.229, 10.138], [7.352, 0.66, 9.44], [5.646, 6.656, 9.215], [5.76, 1.12, 3.362], [10.141, 5.809, 10.762], [4.716, 10.297, 5.565], [9.106, 4.836, 3.068], [10.239, 9.939, 5.278], [7.106, 3.546, 8.423], [5.762, 9.349, 8.581]], "Si": [[0.474, 10.367, 10.299], [6.386, 6.402, 5.331], [3.721, 2.819, 8.781], [6.046, 8.141, 9.674]], "Zn": [[1.78, 10.561, 2.494], [0.729, 8.563, 4.816], [8.6, 1.876, 10.222], [8.457, 9.853, 9.34], [2.357, 0.411, 5.68], [5.775, 5.028, 8.225], [3.66, 7.057, 10.323], [6.548, 1.743, 7.963], [10.473, 4.897, 1.662], [0.388, 7.326, 10.12], [4.069, 4.426, 5.857], [1.989, 2.075, 0.493], [7.756, 4.047, 1.849], [9.283, 7.135, 7.149], [10.005, 3.835, 4.474], [5.412, 4.626, 0.286], [2.282, 5.177, 1.133], [1.481, 3.329, 6.757], [8.339, 6.335, 10.27], [9.969, 8.958, 1.815], [4.812, 9.558, 1.616], [0.272, 4.182, 9.837], [5.416, 0.147, 9.759], [10.454, 1.351, 7.972], [8.946, 1.413, 2.349], [3.783, 8.694, 4.617], [9.318, 6.479, 4.154], [2.472, 2.729, 3.731], [2.093, 7.782, 2.209], [4.356, 5.83, 3.094], [5.755, 9.152, 6.718], [10.741, 0.974, 4.887], [1.98, 8.928, 7.791], [8.049, 2.214, 5.55], [6.9, 6.925, 2.156]]}}, "structure_relaxed_by_dft": {"cubic_cell_side_angstrom": 10.815, "positions_angstrom": {"Ge": [[7.643, 9.343, 3.34], [5.023, 1.79, 1.879], [1.732, 5.655, 4.424], [1.659, 6.228, 7.619], [8.776, 10.071, 6.214], [5.099, 1.048, 5.005], [8.675, 4.11, 7.888]], "O": [[1.004, 0.363, 0.772], [8.57, 8.942, 7.52], [9.724, 3.038, 8.882], [9.25, 2.013, 4.096], [0.321, 7.416, 7.938], [1.004, 3.953, 4.894], [4.115, 5.718, 1.159], [6.01, 3.173, 1.5], [6.168, 8.693, 2.694], [8.736, 0.88, 6.872], [4.66, 1.491, 8.573], [3.326, 2.226, 1.955], [5.426, 7.667, 5.552], [2.309, 2.425, 9.479], [8.941, 2.739, 1.016], [10.43, 8.995, 10.764], [3.345, 3.427, 7.29], [8.614, 5.794, 8.338], [1.631, 9.996, 9.252], [0.2, 6.674, 5.05], [7.116, 5.601, 0.786], [3.317, 9.439, 2.76], [8.617, 7.863, 2.911], [1.111, 5.65, 2.711], [1.032, 3.759, 0.734], [1.427, 1.053, 3.814], [7.441, 9.868, 5.028], [2.497, 5.869, 6.123], [6.247, 1.881, 6.025], [4.546, 4.028, 9.474], [8.957, 3.81, 6.197], [6.199, 5.91, 3.735], [4.957, 8.45, 0.014], [0.864, 1.483, 6.573], [7.975, 6.716, 5.588], [0.652, 8.913, 2.898], [5.816, 5.147, 6.252], [10.042, 0.364, 9.57], [0.917, 4.709, 8.073], [3.317, 4.49, 4.048], [8.578, 10.398, 2.29], [5.148, 0.435, 0.778], [3.578, 1.86, 5.14], [2.926, 7.045, 3.844], [1.938, 7.074, 0.392], [2.199, 9.296, 5.91], [2.864, 7.18, 8.487], [7.613, 8.218, 10.141], [7.331, 0.668, 9.429], [5.66, 6.626, 9.194], [5.76, 1.107, 3.362], [10.123, 5.779, 10.732], [4.71, 10.262, 5.568], [9.081, 4.833, 3.067], [10.201, 9.915, 5.256], [7.105, 3.544, 8.437], [5.755, 9.322, 8.563]], "Si": [[0.473, 10.341, 10.284], [6.388, 6.373, 5.312], [3.692, 2.807, 8.758], [6.045, 8.116, 9.659]], "Zn": [[1.757, 10.546, 2.5], [0.729, 8.546, 4.822], [8.569, 1.904, 10.192], [8.437, 9.84, 9.332], [2.335, 0.413, 5.662], [5.762, 5.008, 8.199], [3.658, 7.018, 10.306], [6.527, 1.744, 7.957], [10.439, 4.869, 1.651], [0.384, 7.293, 10.082], [4.082, 4.382, 5.824], [1.991, 2.055, 0.5], [7.734, 4.046, 1.866], [9.3, 7.126, 7.108], [9.985, 3.834, 4.465], [5.418, 4.611, 0.271], [2.28, 5.161, 1.153], [1.466, 3.324, 6.742], [8.325, 6.316, 10.238], [9.936, 8.929, 1.807], [4.785, 9.53, 1.61], [0.312, 4.148, 9.818], [5.395, 0.136, 9.735], [10.425, 1.35, 7.957], [8.946, 1.422, 2.314], [3.789, 8.671, 4.605], [9.31, 6.479, 4.131], [2.445, 2.732, 3.715], [2.075, 7.77, 2.193], [4.36, 5.823, 3.08], [5.762, 9.109, 6.703], [10.687, 0.984, 4.878], [2.004, 8.927, 7.787], [8.003, 2.224, 5.518], [6.881, 6.919, 2.138]]}}, "run_times": ["r²SCAN response to a field in our DFT code, 4 runs (101 to 103 atoms): 24 to 29 s each on one H100."]}